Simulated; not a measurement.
{"formula": "LaMg2Ag3", "space_group": "P4/mmm", "property": "optical response and colour of a metal", "method": {"name": "r²SCAN", "program": "dft", "known_error": "In our tests on 21 metals, its reflectance near 633 nm missed the measured one by 4 percentage points in the median, but by 19 to 28 in copper, TiN and AuAl₂, and in an earlier test by 38 in VN."}, "notes": ["The spectrum is that of independent particles, without local fields or spin–orbit coupling. The free electrons' damping isn't calculated, but taken as 0.1 eV. The transitions between bands are smeared by 0.1 eV, and their lifetimes, which would smooth peaks and dips, are left out.", "A reflectance is a flat surface's at normal incidence, and the colour is that of its mirror reflection in daylight. They and ε are means over polarisations. The film is free-standing and has that mean ε, and the sunlight is AM1.5G. The sphere is far smaller than the wavelength, and a value for a range is a mean over photon energy.", "r²SCAN puts the filled d bands of Ag too high, so any transitions from them begin too low, in a true metal by some tenths of an eV. r²SCAN misplaces the f levels of La, so the transitions from or to them are unreliable.", "The lowest plasmon is taken as the first energy at which ε₁ rises through zero with an ε₂ under 2, or under 5 if that zero is sharp. The strongest peak of energy loss can lie far higher. Over 8 eV ε₁ often grazes zero, so the plasmon can be many eV wide, and another zero could have counted. Its energy hasn't been tested against measurement."], "values": {"unscreened_plasma_energy_of_free_electrons_eV": 5.7, "least_unscreened_plasma_energy_over_polarisations_eV": 4.54, "polarisation_of_plasmon_and_onset": "across c", "lowest_plasmon_eV": 9.66, "interband_onset_eV": null, "reflectance_percent": {"450 nm": 67, "550 nm": 71, "633 nm": 68, "650 nm": 69}, "permittivity_at_633_nm": {"ε1": -12, "ε2": 15}, "interband_ε2": {"0.5 eV": 88, "0.75 eV": 63, "1 eV": 39, "1.25 eV": 19, "1.5 eV": 17, "2 eV": 15, "3 eV": 6.5, "5 eV": 3.7}, "plasmonic_quality_−ε1/ε2_at_633_nm": 0.77, "colour_CIELAB": {"L*": 87, "a*": -2, "b*": 3, "C*": 3}, "sunlight_absorbed_by_an_opaque_piece_percent": 25, "daylight_through_a_10_nm_film_percent": 28, "width_of_hyperbolic_range_eV": 0.0, "absorption_of_a_small_sphere_in_water_um2_per_um3": {"400 to 700 nm": 20, "700 to 1350 nm": 3.7}, "mean_interband_ε2_from_800_to_2500_nm": 41}, "structure": {"cell": {"a": 3.366, "c": 11.01}, "sites": [["La", "1a", 0, 0, 0], ["Mg", "2g", 0, 0, 0.3509], ["Ag", "1d", 0.5, 0.5, 0.5], ["Ag", "2h", 0.5, 0.5, 0.2103]], "relaxed_in": "r²SCAN", "starting_structure": "a calculated one from the Alexandria database"}, "ground_state": {"method": "r²SCAN", "program": "dft", "energy_above_hull_meV_per_atom": 63, "magnetic_order": "none"}, "notes_on_the_results": {"notes": ["The free electrons' plasma energy is 5.70 eV (6.2 across c and 4.5 along c). The plasmon is given for light polarised across c, where the crystal conducts best. With the transitions between bands, the lowest plasmon lies at 9.66 eV, where that polarisation's ε₁ rises through zero and ε₂, with the free electrons' part, is 1.2.", "Up to 8 eV, the mean ε₂ of the transitions between bands has a local peak of 2.1 at 7.3 eV. For light polarised across c, the ε₂ of the transitions between bands is already over 1 at 0.3 eV, the lowest energy that is looked at, so no onset is given. A clear window, in which it stays under 1 just above the plasmon, is looked for only where the plasmon lies under 5 eV.", "The absorption of a small sphere of it in water has no strong, clear peak between 0.5 and 5 eV, but rises to 125 μm² per μm³ by 5 eV. The sphere's plasmon needs ε₁ near −3.5 and a small ε₂."]}, "run_times": {"this_property": ["r²SCAN single point with independent-particle optics (6 atoms, 486 k-points, 95 bands, k·p interpolation between the k-points): 65 s on 4 vCPUs (AMD EPYC)."]}}